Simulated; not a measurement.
{"formula": "Ba2GeS4", "space_group": "P2_1/m", "property": "Seebeck coefficient against doping and temperature", "of": {"carriers": "holes"}, "method": {"name": "Boltzmann equation at a constant relaxation time, on r²SCAN's bands with spin–orbit coupling and without rVV10", "program": "The DFT code and BoltzTraP2 26.3.1", "known_error": "In our only tests with gaps over 1 eV in r²SCAN, on three oxides and TiCoSb, whose gaps reach 2.2 eV, it fell short of all 14 measured coefficients, typically by a third. Our checks add no k-points between the lines that a note describes, so a value can occasionally be off by several times what they show, above all where many bands cross near an edge, as in a supercell."}, "notes": ["Each mass is that of one parabolic band with as many holes and the same conductivity or Seebeck coefficient.", "While one sign of carrier conducts, the coefficient depends on how the relaxation time changes with energy, and not on its length. The second set of values has scattering in proportion to the density of states, which in doped crystals missed measurements by more, nearly always falling short, and sometimes had the wrong sign.", "The highest power factor is sought among the dopings of 10¹⁷ to 10²¹ per cm³ that give the coefficient the carriers' own sign, and leave the Fermi level within 0.5 eV of the gap.", "Doping only moves the Fermi level in the static crystal's bands, which is crude at 10²¹ per cm³. Phonon drag and polarons are left out, and whether the crystal can be so doped or so heated isn't calculated.", "The remaining notes are on the crystal's structure and ground state.", "The gap in r²SCAN+rVV10 is typically 20 to 30% too narrow, by our tests."], "caution": "Some of these results are doubtful; see the notes after them.", "values": {"net_doping_per_cm3": [1e+18, 1e+19, 1e+20, 1e+21], "seebeck_coefficient_microvolt_per_K": {"300 K": [564, 368, 182, 42], "600 K": [650, 452, 257, 84], "900 K": [698, 499, 303, 121]}, "seebeck_coefficient_with_scattering_by_density_of_states_microvolt_per_K": {"300 K": [508, 312, 135, 20], "600 K": [603, 405, 213, 44], "900 K": [650, 451, 255, 69]}, "seebeck_coefficient_by_axis_microvolt_per_K": {"best conducting": {"300 K": [566, 370, 184, 42], "600 K": [652, 454, 258, 82], "900 K": [696, 498, 301, 115]}, "second": {"300 K": [545, 349, 168, 21], "600 K": [630, 432, 237, 90], "900 K": [null, null, null, null]}, "third": {"300 K": [549, 351, 153, 63], "600 K": [634, 436, 246, null], "900 K": [739, 541, 352, null]}}, "conductivity_over_relaxation_time_1e18_per_ohm_m_s": {"300 K": [0.037, 0.37, 3.5, 27], "600 K": [0.032, 0.31, 3.1, 25], "900 K": [0.027, 0.27, 2.6, 21]}, "conductivity_over_relaxation_time_by_axis_1e18_per_ohm_m_s": {"best conducting": {"300 K": [0.1, 0.99, 9.6, 76], "600 K": [0.087, 0.87, 8.5, 69], "900 K": [0.073, 0.73, 7.2, 58]}, "second": {"300 K": [0.0058, 0.057, 0.53, 2.8], "600 K": [0.0043, 0.042, 0.4, 2.6], "900 K": [null, null, null, null]}, "third": {"300 K": [0.0048, 0.048, 0.43, 1.8], "600 K": [0.0034, 0.034, 0.31, 2.3], "900 K": [0.003, 0.03, 0.29, null]}}, "fermi_level_below_the_valence_band_top_eV": {"300 K": [-0.1, -0.04, 0.03, 0.18], "600 K": [-0.27, -0.15, -0.02, 0.17], "900 K": [-0.46, -0.28, -0.09, 0.14]}, "conductivity_mass_in_electron_masses": {"300 K": [0.77, 0.77, 0.8, 1.0], "600 K": [0.89, 0.9, 0.92, 1.1], "900 K": [1.1, 1.1, 1.1, 1.3]}, "seebeck_mass_in_electron_masses": {"300 K": [1.7, 1.7, 1.8, 1.4], "600 K": [1.7, 1.7, 1.7, 1.5], "900 K": [1.6, 1.6, 1.6, 1.5]}, "highest_power_factor_over_relaxation_time_1e10_W_per_m_K2_s": {"300 K": 12, "600 K": 25, "900 K": 35}, "doping_at_that_power_factor_per_cm3": {"300 K": 2e+20, "600 K": 3e+20, "900 K": 5e+20}, "seebeck_coefficient_at_that_power_factor_microvolt_per_K": {"300 K": 147, "600 K": 168, "900 K": 174}, "gap_of_these_bands_eV": 2.85}, "structure": {"cell": {"a": 6.7, "b": 6.789, "c": 8.904, "beta": 109.34}, "sites": [["Ba", "2e", 0.208, 0.25, 0.0417], ["Ba", "2e", 0.2944, 0.25, 0.5795], ["Ge", "2e", 0.7954, 0.25, 0.2143], ["S", "2e", 0.5838, 0.25, 0.3594], ["S", "2e", 0.6386, 0.25, 0.951], ["S", "4f", -0.008, 0.0061, 0.7241]], "relaxed_in": "r²SCAN+rVV10", "starting_structure": "a calculated one from the Open Quantum Materials Database"}, "ground_state": {"method": "r²SCAN+rVV10", "program": "dft", "energy_above_hull_meV_per_atom": 0, "magnetic_order": "none"}, "notes_on_the_results": {"notes": ["The bands have a gap of 2.85 eV, against a gap of 2.85 eV without spin–orbit coupling.", "Within 0.3 eV of their top, the valence bands have maxima at Γ (one valley) and at the zone-boundary point k = (0, 0, 0.5) (one valley, 0.18 eV lower). Here k is in the reciprocal axes of the conventional cell. Valleys with a barrier of under 15 meV between them count as one. Where two bands cross, the interpolation can make the crossing look like a valley.", "The sums count the calculated bands' states within 1.2 eV of the band edges, with BoltzTraP2's limit on the Fermi function's argument (fd._FD_XMAX) set to 60. For the second set, our script finds the mean squared velocity at each energy in bins of 0.005 meV, on up to eight randomly shifted k-meshes.", "BoltzTraP2 interpolated the bands from 2,274 k-points that symmetry leaves distinct, and misses further points near the edges by about 1 meV. The crystal's lattice planes lie up to 8.4 Å apart, so each k-point near a band edge was put on a line of 16 across the zone, at right angles to those planes. As a check, the sums were repeated with lines of half as many, and with a Fourier series that is smoother from one line to the next, each time with other random shifts. That changes the given tables of Seebeck coefficients and conductivities by 4% or less, with a coefficient's size taken as at least 86 μV/K and at most 500. Any that it changes by over 5%, or doesn't give, is null, as is an axis's coefficient wherever its conductivity is. So is any mass or power factor that rests on one, or itself changes by over 10%, or whose best doping isn't settled.", "The values without an axis are for grains of all orientations side by side. In so low a symmetry the axes are the conductivity's principal ones, which are found anew at each doping and temperature. It can conduct under 5% as well along the second and along the third as it does at best, so the coefficient there is of little use."]}, "run_times": {"this_property": ["r²SCAN single point, 2 runs (14 atoms): 12 s (24 k-points) and 26 s (96 k-points) on 4 vCPUs (AMD EPYC).", "r²SCAN single point with band energies (14 atoms, 24 k-points, bands at 84 k-points): 16 s on 16 vCPUs (AMD EPYC).", "r²SCAN single point with band energies (14 atoms, 24 k-points, bands at 21 k-points): 18 s on 4 vCPUs (AMD EPYC).", "r²SCAN+SOC single point with band energies, 3 runs (14 atoms, 24 k-points): from 28 s (bands at 35 k-points) to 2.4 min (bands at 115 k-points) on 16 vCPUs, summing to 3.6 min.", "r²SCAN+SOC single point with band energies, 8 runs (14 atoms, 24 k-points): from 62 s to 10 min (both of those: bands at 238 k-points) on 16 vCPUs (Intel Xeon), summing to 29 min.", "BoltzTraP2, band interpolation and Boltzmann transport, 3 runs (14 atoms, 15 bands): from 18 s (1,146 irreducible k-points) to 43 s (2,274 irreducible k-points) on 4 vCPUs (AMD EPYC), summing to 88 s.", "BoltzTraP2, band interpolation and search for valleys (14 atoms, 15 bands, 374 irreducible k-points): 2 s on 4 vCPUs (Intel Xeon).", "Together these used 9.0 vCPU-hours."]}}